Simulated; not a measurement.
{"reaction": "[Fe(H₂O)₆]³⁺ + C₃H₂O₄²⁻ ⇌ [Fe(C₃H₂O₄)(H₂O)₄]⁺ + 2 H₂O", "what": "Binding of C₃H₂O₄²⁻, to give Fe(III) with 1 × malonate, at a net charge of +1", "ligand": {"name": "malonate", "as_a_neutral_molecule": "C₃H₄O₄", "SMILES_without_its_movable_protons,_and_with_its_donors_numbered": "[O-:1]C(=[O:2])CC([O-:3])=[O:4]"}, "about": "An equilibrium in water at 25 °C and infinite dilution, of the sort that decides what wet etches, cleans and polishes dissolve and keep in solution. A complex here has one central atom, and is given in its lowest form found, with whatever number of bound waters that has. Ions and ligands are crossed to fill series, so many of these species would really precipitate, polymerise or react further, or form too slowly to be seen, and none of that is considered.", "series": ["Binding of C₃H₂O₄²⁻, to give M(III) with 1 × malonate, at a net charge of +1", "Binding of L, with a charge of −2, to give Fe(III) with 1 × L, at a net charge of +1", "Binding of C₃H₂O₄²⁻, to give Fe(III) with n × malonate, at a net charge of +3 − 2n"], "method": {"solvent": "There are two models of the water, both inside a continuum. The fuller one gives each solute 12 explicit outer waters, beyond any that are bound to its centre. The other has no outer waters. The continuum has no hydrogen bonds, and hydrates small or highly charged ions too weakly, so without outer waters a reaction that neutralises charge is often too favourable by many powers of ten.", "structures": "The learned potential OrbMol-v2, with a cheap continuum and corrections from DFT, searched the number of bound waters, the donors, the protons' places, the shape and the conformation. The lowest forms were then relaxed in B3LYP-D4 by PySCF, in C-PCM water with SMD's radii, with def2-SVP on H to F, def2-TZVP on heavier atoms (less the main groups' f functions), and diffuse functions on N, chalcogens and halogens. They were ranked by their free energy in ωB97M-V, the main method, less 8 kJ/mol for each bound water, which is our estimate of its gain from outer waters. The lowest was given outer waters, as were any close second and any likely form with one or two more bound waters, which may last only among outer ones. The lowest of those was then taken, by that method and the potential's vibrations, or by DFT's own where those were in doubt. It's used in every method. The model with no outer waters uses the form from which that cluster was begun, which needn't be its own lowest. Except under its clusters, a species is described below as it is with no outer waters.", "outer_waters": "The learned potential searched about 250 arrangements of the outer waters on that form, and B3LYP-D4 relaxed the whole of the likeliest cluster in which the solute keeps its protons and ligands. Its vibrations are from one-sided differences of DFT's forces, less the potential's estimate of their anharmonic error. A solute X has the chemical potential of X(H₂O)₁₂, less that of (H₂O)₁₂ at a twelfth of the liquid's concentration. One minimum so stands for the liquid's many arrangements. Bound waters may come off as it relaxes, which leaves more than 12 outer ones, and those further ones are subtracted at water's own chemical potential. The solute's conformation isn't searched again among the waters, so it may keep an inner hydrogen bond that they would really open. A free ligand, or an ion with only water's ligands, usually has the mean of two or three independent searches. Any CCSD(T) value with outer waters is ωB97M-V's, plus what CCSD(T) changes in the reaction without them, in which each proton is for this counted as H₃O⁺ less H₂O. There is none if a species has another form among the waters.", "free_energies": "All methods share the terms for nuclear motion: a rigid rotor with B3LYP-D4's unscaled harmonic vibrations, from differences of its forces, with Grimme's free-rotor entropy for modes under about 100 cm⁻¹. Small imaginary wavenumbers, which waters' nearly free turns often give, count as real. The terms include the spin's multiplicity and the symmetry number, which for a complex and its clusters is that of its donors on the nearest ideal polyhedron, halved if it's chiral and its ligand isn't. A linear complex has the whole molecule's, if that is larger. Other forms, conformers and orbital degeneracy aren't counted. Solutes are at 1 mol/L, and water is the pure liquid.", "stand_ins": "So it searched again, with a closed-shell element standing in for the centre, for the forms of [Fe(C₃H₂O₄)(H₂O)₄]⁺. DFT relaxed both results with the real element, and the second was taken if it was clearly lower or a new form.", "energies": "Final energies are single points by PySCF, in the def2-TZVPD basis with density fitting, in SMD's continuum of water at 25 °C, with SMD18's radii for Br and I and at least 2 Å for each metal. Elements past Kr have def2's scalar-relativistic core potentials, and there is no other relativity, no spin–orbit coupling and no counterpoise correction. The second continuum is C-PCM, with 1.2 times the van der Waals radii (1.32 Å for H, and at least 2.4 Å for metals) and no surface tensions. The values in a vacuum are on the same structures. There most ions with two or more negative charges don't bind their last electrons, which only the basis holds in. Open shells are unrestricted. Several fillings of the centre's open shell were tried where its levels lie close.", "water": "With outer waters, a water molecule's chemical potential is the step from (H₂O)₁₂ to (H₂O)₁₃, by the means of about 16 searches of each. Without them, it's that of one molecule in the continuum, at 55.34 mol/L.", "properties": "Charges, spins and Wiberg's bond orders are of ωB97M-V's orbitals in SMD, in intrinsic atomic orbitals that are built on the free atoms' Hartree–Fock orbitals. The frontier levels are that calculation's too, where the lowest empty one is often a diffuse state, and the dipole is about the centre of mass.", "tests": "Of 464 species that were searched again with twice the starts, 13 came out over 14 kJ/mol lower with outer waters, which is 2.5 powers of ten in a constant, and 13 as much higher. The largest fall was 25 kJ/mol. Of 925 searches of outer waters on ions that had several, 1 ended over 25 kJ/mol above their middle one, or the lower of two. Such a stray is left out, but wouldn't be noticed in a complex with a ligand, which nearly always has only one. In 189 reactions with no outer waters, ωB97M-V/def2-QZVPPD was 2.9 kJ/mol from the main method on average (4.2% of their free energies' mean size). In 189 reactions with no outer waters, ωB97M-V by Psi4 was 0.9 kJ/mol from the main method on average (1.3% of their free energies' mean size).", "runs": "The runs below include those on rival forms, whose warnings needn't apply to the forms that are used."}, "results": [{"model": "with 12 outer waters", "equation": "[Fe(H₂O)₆]³⁺ + C₃H₂O₄²⁻ ⇌ [Fe(C₃H₂O₄)(H₂O)₄]⁺ + 2 H₂O", "known_error": "Against 553 binding constants that were measured, or follow from measured constants, ωB97M-V's values with 12 outer waters were 2.5 powers of ten off on average (50% of their mean size), with a mean error of +1.8. The other methods' average misses were: PBE0-D3(BJ) 3.3, r²SCAN-D4 2.9, CCSD(T) 2.5 (on 131). Between like-charged cases that differ only in the ion or the ligand, the 2741 changes were off by 67% of their measured mean size, and 92% of the 1754 of a power of ten or more had the right sign. Within one oxidation state, the 2708 changes were off by 67% of their measured mean size, and 92% of the 1736 of a power of ten or more had the right sign. The check of ωB97M-V, whose marks were 2 powers of ten, 50% and 85%, was missed. For the 172 with a ligand that we class, like this one, as binding by two donors, the mean error was +2.3, with a standard deviation of 1.8. For the 22 with this case's charges, the mean error was +1.6, with a standard deviation of 1.7. For the 19 with this ion, the mean error was +2.4, with a standard deviation of 4.2. For the 6 with this ligand, the mean error was +1.2, with a standard deviation of 2.1.", "scatter": "Independent searches of one solute's outer waters scatter by about 6 kJ/mol, which here is a standard deviation of about 1.3 in the value.", "log₁₀ K of binding": {"ωB97M-V": 12.4, "PBE0-D3(BJ)": 14.0, "r²SCAN-D4": 13.7}, "agreement": "The 3 methods agree in sign, and span 1.6, or 13% of ωB97M-V's value. They share the structures and the model of the water, whose errors aren't in that spread."}, {"model": "with no outer waters", "equation": "[Fe(H₂O)₆]³⁺ + C₃H₂O₄²⁻ ⇌ [Fe(C₃H₂O₄)(H₂O)₄]⁺ + 2 H₂O", "known_error": "Against 553 binding constants that were measured, or follow from measured constants, ωB97M-V's values with no outer waters were 9.3 powers of ten off on average (185% of their mean size), with a mean error of +9.3. The other methods' average misses were: PBE0-D3(BJ) 10.0, r²SCAN-D4 10.1, LC-ωPBE-D3(BJ) 10.4, CCSD(T) 9.1 (on 188). Between like-charged cases that differ only in the ion or the ligand, the 2741 changes were off by 121% of their measured mean size, and 93% of the 1754 of a power of ten or more had the right sign. Within one oxidation state, the 2708 changes were off by 120% of their measured mean size, and 93% of the 1736 of a power of ten or more had the right sign. The check of ωB97M-V, whose marks were 2 powers of ten, 50% and 85%, was missed. For the 172 with a ligand that we class, like this one, as binding by two donors, the mean error was +9.8, with a standard deviation of 4.6. For the 22 with this case's charges, the mean error was +14.4, with a standard deviation of 6.3. For the 19 with this ion, the mean error was +18.2, with a standard deviation of 9.7. For the 6 with this ligand, the mean error was +11.8, with a standard deviation of 3.9.", "log₁₀ K of binding": {"ωB97M-V": 27.9, "PBE0-D3(BJ)": 29.0, "r²SCAN-D4": 30.2, "LC-ωPBE-D3(BJ)": 28.6}, "agreement": "The 4 methods agree in sign, and span 2.3, or 8% of ωB97M-V's value. They share the structures and the model of the water, whose errors aren't in that spread.", "in_another_continuum": {"ωB97M-V in C-PCM": 42.1}}], "free_energy's_parts_kJ_per_mol": {"ωB97M-V energy in a vacuum": -2464.8, "ωB97M-V SMD solvation": 2318.7, "B3LYP-D4 nuclear motion, with spin and symmetry": -12.8, "total with no outer waters": -159.0, "ωB97M-V change to the model with outer waters": 88.3, "total with 12 outer waters": -70.7}, "species": [{"species": "[Fe(H₂O)₆]³⁺", "spin": "sextet", "spins_tried": ["sextet"], "ωB97M-V_⟨S²⟩": 8.754, "coordination_number": 6, "shape": "octahedral", "bonds_to_the_centre": [{"donor": "H₂O", "B3LYP-D4_lengths_Å": [2.031, 2.032, 2.033, 2.034, 2.035, 2.036], "ωB97M-V_bond_orders": [0.27, 0.26, 0.27, 0.27, 0.27, 0.27]}], "ωB97M-V_charges_e": {"Fe": 2.03, "H₂O, on average": 0.16}, "ωB97M-V_spin_on_the_centre": 4.42, "most_positive_proton": {"on": "O", "ωB97M-V_charge_e": 0.46, "B3LYP-D4_bond_length_Å": 0.974}, "ωB97M-V_levels_eV": {"highest filled": -12.939, "lowest empty": -2.692}, "ωB97M-V_dipole_D": 3.85, "ωB97M-V_SMD_solvation_energy_kJ_per_mol": -1959.8, "B3LYP-D4_zero_point_energy_kJ_per_mol": 389.2, "symmetry_number": 24, "searched": {"relaxations by the learned potential": 264, "constitutions ranked by DFT": 7, "forms that DFT began to relax": 4}, "its_clusters_with_outer_waters": [{"hydrogen_bonds_given_to_the_outer_waters": 12, "hydrogen_bonds_taken_from_them": 2, "ωB97M-V_charge_on_them_e": 1.03, "B3LYP-D4_bonds_to_the_centre_Å": {"H₂O": [2.023, 2.024, 2.038, 2.044, 2.055, 2.057]}, "ωB97M-V_chemical_potential_less_that_with_no_outer_waters_kJ_per_mol": -102.1}, {"hydrogen_bonds_given_to_the_outer_waters": 12, "hydrogen_bonds_taken_from_them": 1, "ωB97M-V_charge_on_them_e": 1.04, "B3LYP-D4_bonds_to_the_centre_Å": {"H₂O": [2.01, 2.022, 2.025, 2.03, 2.066, 2.083]}, "ωB97M-V_chemical_potential_less_that_with_no_outer_waters_kJ_per_mol": -101.3}, {"hydrogen_bonds_given_to_the_outer_waters": 12, "hydrogen_bonds_taken_from_them": 1, "ωB97M-V_charge_on_them_e": 1.06, "B3LYP-D4_bonds_to_the_centre_Å": {"H₂O": [2.021, 2.022, 2.025, 2.046, 2.066, 2.074]}, "ωB97M-V_chemical_potential_less_that_with_no_outer_waters_kJ_per_mol": -102.6}]}, {"species": "C₃H₂O₄²⁻", "spin": "singlet", "ωB97M-V_most_negative_donor's_charge_e": -0.79, "ωB97M-V_levels_eV": {"highest filled": -9.178, "lowest empty": 1.145}, "ωB97M-V_dipole_D": 4.65, "ωB97M-V_SMD_solvation_energy_kJ_per_mol": -908.0, "B3LYP-D4_zero_point_energy_kJ_per_mol": 134.9, "symmetry_number": 1, "searched": {"relaxations by the learned potential": 176, "constitutions ranked by DFT": 1, "forms that DFT began to relax": 2}, "its_clusters_with_outer_waters": [{"hydrogen_bonds_given_to_the_outer_waters": 0, "hydrogen_bonds_taken_from_them": 9, "ωB97M-V_charge_on_them_e": -0.65, "ωB97M-V_chemical_potential_less_that_with_no_outer_waters_kJ_per_mol": -29.5}, {"hydrogen_bonds_given_to_the_outer_waters": 0, "hydrogen_bonds_taken_from_them": 9, "ωB97M-V_charge_on_them_e": -0.65, "ωB97M-V_chemical_potential_less_that_with_no_outer_waters_kJ_per_mol": -34.2}, {"hydrogen_bonds_given_to_the_outer_waters": 0, "hydrogen_bonds_taken_from_them": 9, "ωB97M-V_charge_on_them_e": -0.63, "ωB97M-V_chemical_potential_less_that_with_no_outer_waters_kJ_per_mol": -34.3}]}, {"species": "[Fe(C₃H₂O₄)(H₂O)₄]⁺", "spin": "sextet", "spins_tried": ["sextet"], "ωB97M-V_⟨S²⟩": 8.755, "coordination_number": 6, "shape": "octahedral", "opposite_each_other": ["H₂O and H₂O", "H₂O and carboxyl O of C₃H₂O₄", "H₂O and carboxyl O of C₃H₂O₄"], "bonds_to_the_centre": [{"donor": "carboxyl O of C₃H₂O₄", "B3LYP-D4_lengths_Å": [1.919, 1.92], "ωB97M-V_bond_orders": [0.42, 0.42]}, {"donor": "H₂O", "B3LYP-D4_lengths_Å": [2.097, 2.104, 2.112, 2.115], "ωB97M-V_bond_orders": [0.22, 0.21, 0.19, 0.19]}], "ωB97M-V_charges_e": {"Fe": 1.94, "C₃H₂O₄": -1.44, "H₂O, on average": 0.12}, "ωB97M-V_spin_on_the_centre": 4.34, "most_positive_proton": {"on": "O", "ωB97M-V_charge_e": 0.448, "B3LYP-D4_bond_length_Å": 0.973}, "ωB97M-V_levels_eV": {"highest filled": -10.26, "lowest empty": -1.743}, "ωB97M-V_dipole_D": 24.26, "ωB97M-V_SMD_solvation_energy_kJ_per_mol": -487.5, "B3LYP-D4_zero_point_energy_kJ_per_mol": 401.5, "symmetry_number": 2, "searched": {"relaxations by the learned potential": 880, "constitutions ranked by DFT": 106, "forms that DFT began to relax": 18}, "other_forms": [{"form": "[Fe(C₃H₃O₄)(OH)(H₂O)₄]⁺", "spin": "sextet", "shape": "octahedral", "donors": {"carboxyl O of C₃H₃O₄": 1, "OH": 1, "H₂O": 4}, "the_ligands'_movable_protons_are_on": {"carboxyl O": 1}, "free_energy_above_it_with_no_outer_waters_kJ_per_mol": {"ωB97M-V": 17.7, "PBE0-D3(BJ)": 19.7, "r²SCAN-D4": 15.6, "LC-ωPBE-D3(BJ)": 21.3}}, {"form": "[Fe(C₃H₃O₄)(OH)(H₂O)₃]⁺", "spin": "sextet", "shape": "octahedral", "donors": {"carboxyl O of C₃H₃O₄": 2, "OH": 1, "H₂O": 3}, "the_ligands'_movable_protons_are_on": {"carboxyl O": 1}, "free_energy_above_it_with_no_outer_waters_kJ_per_mol": {"ωB97M-V": 19.0, "PBE0-D3(BJ)": 21.6, "r²SCAN-D4": 19.1, "LC-ωPBE-D3(BJ)": 18.8}}], "B3LYP-D4_harmonic_wavenumbers_cm⁻¹": "40i 17 44 49 83 86 104 114 126 146 151 160 166 177 196 253 274 290 346 355 365 366 392 421 425 450 456 460 556 612 636 644 649 658 716 797 948 965 974 1165 1269 1302 1359 1385 1565 1570 1580 1585 1651 1684 3045 3165 3727 3728 3730 3732 3803 3805 3806 3807", "B3LYP-D4_atoms_Å": "Fe 0.000 0.000 0.000; O -1.036 0.751 -1.430; C -1.313 0.266 -2.612; O -2.157 0.781 -3.340; C -0.509 -0.938 -3.081; C -0.288 -2.060 -2.075; O 0.015 -1.722 -0.850; O -0.354 -3.235 -2.423; H 0.496 -0.555 -3.337; H -0.957 -1.347 -3.992; O -0.097 1.792 1.112; O -1.667 -0.536 1.154; O 1.307 -0.699 1.509; O 1.780 0.653 -0.911; H 0.743 2.152 1.446; H -0.551 2.531 0.672; H -1.688 -0.210 2.070; H -1.856 -1.489 1.196; H 1.428 -1.664 1.539; H 1.111 -0.423 2.420; H 1.688 1.411 -1.514; H 2.518 0.864 -0.314", "forms_compared_with_outer_waters": {"about": "Each is from its own search, and as DFT left it. Their free energies are by ωB97M-V and the learned potential's vibrations, and are unsure by about 10 kJ/mol. ", "forms": [{"form": "[Fe(C₃H₂O₄)(H₂O)₄]⁺", "spin": "sextet", "shape": "octahedral", "donors": {"carboxyl O of C₃H₂O₄": 2, "H₂O": 4}, "free_energy_kJ_per_mol": 0}, {"form": "[Fe(C₃H₃O₄)(OH)(H₂O)₄]⁺", "spin": "sextet", "shape": "octahedral", "donors": {"carboxyl O of C₃H₃O₄": 1, "OH": 1, "H₂O": 4}, "the_ligands'_movable_protons_are_on": {"carboxyl O": 1}, "free_energy_kJ_per_mol": 31}]}, "its_clusters_with_outer_waters": [{"hydrogen_bonds_given_to_the_outer_waters": 8, "hydrogen_bonds_taken_from_them": 3, "ωB97M-V_charge_on_them_e": 0.52, "B3LYP-D4_bonds_to_the_centre_Å": {"carboxyl O of C₃H₂O₄": [1.96, 1.964], "H₂O": [2.041, 2.064, 2.082, 2.091]}, "ωB97M-V_chemical_potential_less_that_with_no_outer_waters_kJ_per_mol": -64.4}], "the_first_cluster's_B3LYP-D4_atoms_Å": "Fe 0.000 0.000 0.000; O -1.097 0.599 -1.515; C -1.244 0.122 -2.702; O -2.022 0.635 -3.522; C -0.401 -1.075 -3.120; C -0.120 -2.133 -2.066; O 0.159 -1.750 -0.868; O -0.124 -3.335 -2.378; H 0.584 -0.662 -3.407; H -0.836 -1.540 -4.011; O -0.265 1.853 0.912; O -1.696 -0.698 1.003; O 1.170 -0.656 1.538; O 1.696 0.709 -0.939; H 0.575 2.147 1.383; H -0.533 2.580 0.272; H -1.893 -0.196 1.829; H -1.637 -1.668 1.249; H 1.453 -1.611 1.567; H 1.007 -0.338 2.466; H 1.561 1.553 -1.462; H 2.487 0.846 -0.349; O 1.224 2.919 -2.313; H 1.936 3.575 -2.266; H 0.468 3.312 -1.806; O -2.956 3.059 -2.564; H -2.677 2.174 -2.906; H -3.808 2.902 -2.130; O 0.703 0.444 3.936; H 0.828 -0.023 4.776; H -0.257 0.659 3.870; O 4.398 -1.692 0.970; H 4.839 -2.016 0.170; H 3.606 -2.266 1.076; O -1.573 -3.289 1.618; H -0.928 -3.792 1.066; H -1.268 -3.410 2.531; O -0.925 3.704 -0.849; H -1.013 4.639 -0.550; H -1.710 3.503 -1.421; O 3.776 0.950 0.734; H 4.029 -0.004 0.850; H 4.569 1.399 0.406; O 2.073 -3.159 1.507; H 2.127 -3.597 2.370; H 1.490 -3.734 0.950; O -1.808 1.092 3.062; H -2.561 1.586 3.421; H -1.410 1.653 2.360; O 1.935 2.387 2.293; H 2.636 1.889 1.815; H 1.674 1.800 3.032; O -1.150 6.305 0.017; H -0.563 6.913 -0.460; H -0.897 6.404 0.949; O 0.287 -4.602 0.025; H 0.313 -5.568 -0.058; H 0.166 -4.241 -0.891"}], "run_times": ["a search by a learned potential (OrbMol-v2, with a cheap continuum), with single points by B3LYP-D4 in C-PCM water in PySCF, 3 runs (3 to 22 atoms): 18 to 140 s each on 8 vCPUs (AMD EPYC, Intel Xeon).", "relaxation of the likeliest forms by B3LYP-D4 in C-PCM water, in PySCF (22 atoms): 554 s on 8 vCPUs (AMD EPYC).", "a search by a learned potential (OrbMol-v2, with a cheap continuum), with single points and forces by B3LYP-D4 in C-PCM water in PySCF (22 atoms): 166 s on 8 vCPUs (AMD EPYC).", "relaxation of the likeliest forms by B3LYP-D4 in C-PCM water, in PySCF, 2 runs (3 to 9 atoms): 17 to 71 s each on 4 vCPUs (AMD EPYC).", "vibrations by B3LYP-D4 in C-PCM water, in PySCF, 2 runs (3 to 9 atoms): 5 to 139 s each on 4 vCPUs (AMD EPYC).", "def2-TZVPD single points in PySCF, in four functionals in SMD water, and in ωB97M-V also in C-PCM and a vacuum, 9 runs (3 to 22 atoms): 11 to 1,633 s each on 4 vCPUs (AMD EPYC, Intel Xeon).", "vibrations by B3LYP-D4 in C-PCM water, in PySCF, 4 runs (19 to 25 atoms): 302 to 1,345 s each on 16 vCPUs (AMD EPYC, Intel Xeon).", "a search of outer waters by a learned potential (OrbMol-v2, with a cheap continuum), 8 runs (45 to 61 atoms): 874 to 1,731 s each on 32 vCPUs (AMD EPYC).", "relaxation with outer waters by B3LYP-D4 in C-PCM water, in PySCF, 6 runs (45 to 55 atoms): 764 to 1,444 s each on 16 vCPUs (AMD EPYC, Intel Xeon).", "vibrations with outer waters by B3LYP-D4 in C-PCM water, in PySCF, 16 runs (45 to 58 atoms): 1,426 to 2,462 s each on 32 vCPUs (AMD EPYC, Intel Xeon).", "def2-TZVPD single points in PySCF, in three functionals in SMD water, 6 runs (45 to 55 atoms): 601 to 1,897 s each on 16 vCPUs (AMD EPYC).", "a search by a learned potential (OrbMol-v2, with a cheap continuum), with single points by B3LYP-D4 in C-PCM water in PySCF (28 atoms): 608 s on 16 vCPUs (AMD EPYC).", "relaxation of the likeliest forms by B3LYP-D4 in C-PCM water, in PySCF, 2 runs (25 atoms): 1,021 to 1,128 s each on 16 vCPUs (AMD EPYC).", "a search by a learned potential (OrbMol-v2, with a cheap continuum), with single points and forces by B3LYP-D4 in C-PCM water in PySCF, 2 runs (25 atoms): 808 to 1,078 s each on 16 vCPUs (AMD EPYC).", "a search by a learned potential (OrbMol-v2, with a cheap continuum and a closed-shell stand-in for the centre), with single points and forces by B3LYP-D4 in C-PCM water in PySCF (25 atoms): 896 s on 16 vCPUs (AMD EPYC).", "def2-TZVPD single points in PySCF, in four functionals in SMD water, and in ωB97M-V also in C-PCM and a vacuum, 2 runs (25 atoms): 824 to 1,040 s each on 8 vCPUs (AMD EPYC, Intel Xeon).", "relaxation with outer waters by B3LYP-D4 in C-PCM water, in PySCF, 2 runs (58 to 61 atoms): 1,107 to 1,483 s each on 32 vCPUs (AMD EPYC).", "def2-TZVPD single points in PySCF, in three functionals in SMD water, 2 runs (58 to 61 atoms): 1,690 to 1,737 s each on 32 vCPUs (AMD EPYC, Intel Xeon)."]}